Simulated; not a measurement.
{"material": "amorphous Si₃₄Ge₂₆Te₄₀", "family": "selector and phase-change alloys", "design": {"base": "Ge", "second": "Si", "second_percent": 34, "third": "Te", "third_percent": 40, "fourth": null, "fourth_percent": 0}, "nominal_atomic_percent": {"Ge": 26.0, "Si": 34.0, "Te": 40.0}, "method": "One cell of this glass, which learned potentials quenched from the melt and DFT then relaxed. One cell's values scatter about the glass's. The melts were cooled under a load, which was chosen to bring six trial glasses near their measured densities. So fast a quench leaves more disorder than a real glass has, and the composition may really crystallise or unmix. VASP then calculated the cells in r²SCAN+rVV10 at one k-point, without spin. A learned potential proposes how the ions follow a strain or a field, and directions in which it slides are pinned. That can leave one cell's modulus a fifth too high. The moduli are Voigt's averages, an upper bound. Neighbours are counted within 0.4 Å of the sum of their covalent radii but not across four-membered rings, and their means are over the atoms. The mean bond length averages each kind of bond's median. The formation energy is from the elements' crystals and molecules, with no correction. The electrons' responses are plain r²SCAN's. The spectrum is of independent electrons on a finer mesh, with the empty bands raised by HSE06's shift. Tauc's line is fitted where α is 100,000 to 400,000 per cm. The index is at 1550 nm, from that spectrum alone. The index leaves out the defects' absorption, below the Tauc gap or under 0.25 eV in r²SCAN. A nearly gapless cell's index can be a fifth from the others'.", "check_against_measurements": {"summary": "Against measurements on chalcogenide films and glasses, this method's mean error, and its root-mean-square error in a change, were: density 3% low and 4% (32 cases, and 1 with no value); Young's modulus 14% low and 20% (32 cases); index 7% high and 11% (18 cases); dielectric constant κ 4% high and 24% (8 cases, and 2 with no value); Tauc gap 22% low and 29% (27 cases). Over amorphous materials of all sorts, they were 1% high and 2% for 50 bond lengths, and 1% high and 13% for 53 coordination numbers. Between like materials the Tauc gap did no better than predicting no change. There were too few cases to judge dielectric constant κ. No formation energy or thermal conductivity was compared.", "properties": {"density": {"bar": "met", "least_change_taken_as_resolved": "10%"}, "Young's modulus": {"bar": "missed, with an error in a change of 20%, against a bar of 13% and 44% for predicting no change", "least_change_taken_as_resolved": "22%"}, "refractive index": {"bar": "missed, with an error in a change of 11%, against a bar of 3.5% and 22% for predicting no change", "least_change_taken_as_resolved": "13%"}, "mean bond length": {"bar": "missed, with an error in a change of 2.7% among films, against a bar of 2% and 22% for predicting no change", "least_change_taken_as_resolved": "4%"}, "mean coordination number": {"bar": "missed, with an error in a change of 13% (15% among films), against a bar of 10% and 69% for predicting no change", "least_change_taken_as_resolved": "17%"}}, "failed": {"Tauc gap, between like materials": "an error in a change of 29%, against a bar of 9% and 24% for predicting no change"}}, "atoms_in_the_cell": {"Ge": 26, "Si": 34, "Te": 40}, "density_g_per_cm3": 4.61, "youngs_modulus_gpa": 40.378, "mean_coordination": 3.18, "mean_bond_length_angstrom": 2.531, "formation_energy_ev_per_atom": 0.099, "static_dielectric_constant": 16.318, "refractive_index": 3.875, "tauc_gap_ev": 0.845, "bulk_modulus_gpa": 26.522, "shear_modulus_gpa": 16.2, "electronic_dielectric_constant": 12.606, "hse06_gap_between_levels_at_gamma_ev": 1.116, "failures": [], "structure_from_the_learned_potential": {"cubic_cell_side_angstrom": 14.211, "positions_angstrom": {"Ge": [[6.895, 4.802, 13.512], [13.372, 0.839, 5.475], [4.085, 4.728, 5.407], [7.042, 2.724, 10.777], [5.447, 2.819, 4.165], [10.8, 1.285, 5.427], [12.067, 8.659, 3.308], [1.569, 10.315, 4.278], [9.387, 9.158, 6.514], [2.879, 9.536, 13.097], [12.374, 12.009, 1.808], [6.646, 12.844, 10.332], [0.556, 10.021, 12.543], [5.118, 0.941, 7.279], [1.554, 6.15, 12.905], [13.377, 4.03, 2.465], [1.811, 10.977, 1.9], [13.432, 8.477, 1.328], [3.282, 6.276, 9.305], [7.84, 10.627, 10.096], [10.565, 0.523, 12.034], [9.327, 6.624, 11.053], [13.591, 7.189, 10.096], [5.112, 11.76, 2.84], [5.774, 1.22, 12.692], [12.367, 1.021, 13.834]], "Si": [[12.402, 0.216, 1.85], [0.921, 5.418, 9.626], [4.179, 11.54, 13.353], [6.567, 10.211, 1.715], [9.756, 7.985, 3.073], [13.782, 11.036, 5.529], [13.445, 12.598, 9.999], [11.082, 9.06, 8.22], [11.688, 5.279, 7.782], [2.98, 8.967, 1.201], [14.151, 0.481, 10.684], [0.185, 2.212, 7.25], [12.051, 10.955, 3.948], [0.342, 8.961, 8.813], [13.118, 7.643, 5.198], [8.801, 10.115, 2.704], [10.165, 10.81, 9.571], [5.769, 1.421, 2.173], [0.742, 10.809, 10.235], [14.005, 7.75, 12.356], [7.993, 3.944, 6.89], [7.637, 5.725, 5.353], [11.274, 6.958, 9.376], [1.343, 7.437, 1.862], [11.536, 5.917, 5.577], [9.505, 7.124, 5.237], [13.824, 4.319, 8.025], [13.136, 9.289, 6.992], [6.732, 4.151, 8.813], [6.457, 10.969, 13.615], [9.958, 12.702, 8.218], [14.031, 10.69, 0.588], [9.814, 10.85, 4.767], [3.529, 12.497, 1.213]], "Te": [[11.498, 11.949, 11.531], [1.092, 4.193, 5.908], [4.036, 10.839, 5.084], [3.739, 7.308, 11.925], [0.561, 0.168, 13.11], [1.734, 1.115, 8.982], [1.071, 3.973, 11.666], [7.442, 2.303, 0.417], [3.606, 0.854, 0.941], [9.107, 4.009, 11.947], [4.408, 3.579, 7.912], [7.119, 9.861, 7.666], [10.149, 3.303, 8.065], [12.192, 1.977, 10.445], [1.001, 13.093, 5.672], [12.396, 13.09, 7.731], [3.181, 11.212, 9.63], [8.957, 12.905, 5.91], [2.049, 5.177, 1.068], [7.276, 4.846, 3.0], [11.168, 3.825, 4.154], [7.15, 9.049, 12.102], [5.29, 8.007, 1.721], [5.535, 6.941, 5.953], [10.1, 11.188, 0.782], [0.123, 1.511, 2.978], [11.96, 7.364, 13.725], [1.438, 7.478, 4.425], [7.248, 6.558, 9.306], [3.648, 1.04, 5.027], [3.545, 13.23, 11.582], [7.703, 13.02, 12.826], [10.215, 0.786, 2.843], [6.967, 13.537, 2.931], [8.571, 0.254, 9.323], [2.631, 8.481, 7.873], [9.327, 6.168, 1.413], [4.833, 3.824, 11.955], [7.335, 1.777, 5.734], [12.265, 3.555, 0.085]]}}, "structure_relaxed_by_dft": {"cubic_cell_side_angstrom": 14.199, "positions_angstrom": {"Ge": [[6.801, 4.837, 13.416], [13.289, 0.9, 5.477], [4.101, 4.827, 5.263], [6.95, 2.776, 10.723], [5.405, 2.85, 4.086], [10.705, 1.334, 5.388], [12.065, 8.631, 3.335], [1.582, 10.358, 4.333], [9.4, 9.123, 6.538], [2.891, 9.53, 13.09], [12.374, 11.997, 1.83], [6.644, 12.625, 10.363], [0.577, 10.064, 12.543], [5.044, 0.996, 7.23], [1.583, 6.154, 12.909], [13.344, 4.064, 2.422], [1.826, 10.945, 1.941], [13.412, 8.436, 1.341], [3.362, 6.261, 9.339], [7.948, 10.455, 10.228], [10.473, 0.566, 11.98], [9.291, 6.682, 10.981], [13.632, 7.167, 10.069], [5.119, 11.78, 2.945], [5.835, 1.144, 12.575], [12.295, 1.035, 13.776]], "Si": [[12.364, 0.213, 1.804], [0.998, 5.396, 9.632], [4.227, 11.502, 13.398], [6.563, 10.221, 1.807], [9.765, 7.934, 3.059], [13.74, 11.072, 5.581], [13.407, 12.578, 9.937], [11.122, 9.009, 8.206], [11.691, 5.231, 7.814], [2.968, 8.934, 1.2], [14.112, 0.475, 10.64], [0.137, 2.192, 7.298], [12.033, 10.942, 3.967], [0.418, 8.952, 8.796], [13.115, 7.608, 5.237], [8.813, 10.071, 2.702], [10.21, 10.744, 9.544], [5.75, 1.46, 2.084], [0.763, 10.828, 10.215], [14.027, 7.777, 12.335], [7.987, 3.918, 6.845], [7.67, 5.72, 5.328], [11.29, 6.918, 9.388], [1.337, 7.386, 1.887], [11.549, 5.868, 5.603], [9.54, 7.098, 5.247], [13.85, 4.314, 8.044], [13.168, 9.272, 7.007], [6.696, 4.178, 8.734], [6.491, 10.927, 13.702], [9.861, 12.62, 8.188], [14.04, 10.659, 0.629], [9.787, 10.816, 4.777], [3.56, 12.455, 1.271]], "Te": [[11.475, 11.953, 11.481], [1.072, 4.14, 5.902], [4.033, 10.897, 5.183], [3.808, 7.311, 11.954], [0.54, 0.261, 13.074], [1.752, 1.121, 8.985], [0.98, 3.977, 11.716], [7.465, 2.301, 0.343], [3.544, 0.815, 0.966], [9.033, 4.071, 11.856], [4.363, 3.668, 7.81], [7.149, 9.854, 7.756], [10.131, 3.24, 8.027], [12.135, 1.97, 10.388], [0.974, 13.16, 5.612], [12.307, 13.056, 7.674], [3.225, 11.236, 9.672], [8.836, 12.84, 5.894], [2.079, 5.125, 1.088], [7.31, 4.918, 2.942], [11.099, 3.819, 4.127], [7.491, 8.967, 12.403], [5.254, 8.009, 1.812], [5.601, 7.026, 5.814], [10.074, 11.218, 0.807], [0.069, 1.527, 2.939], [11.896, 7.533, 13.614], [1.448, 7.493, 4.458], [7.207, 6.588, 9.234], [3.602, 1.06, 4.949], [3.568, 13.23, 11.664], [7.655, 13.03, 12.915], [10.159, 0.735, 2.797], [6.966, 13.571, 2.847], [8.463, 0.169, 9.299], [2.71, 8.436, 7.877], [9.525, 6.012, 1.469], [4.742, 3.833, 11.885], [7.277, 1.772, 5.679], [12.174, 3.584, 0.073]]}}, "run_times": ["melt and quench on a learned NEP in LAMMPS, and an anneal on PET-MAD-S 1.6, 6 runs (100 atoms): 722 to 752 s each on 4 vCPUs (Intel Xeon).", "r²SCAN+rVV10 relaxation in VASP, 6 runs (100 atoms): 310 to 1,253 s each on 16 vCPUs (Intel Xeon).", "r²SCAN response to a field in VASP, with no result, 2 runs: 76 to 103 s each on 16 vCPUs (AMD EPYC, Intel Xeon).", "r²SCAN+rVV10 elastic constants in VASP, 6 runs (100 atoms): 611 to 933 s each on 16 vCPUs (AMD EPYC, Intel Xeon).", "HSE06 levels in VASP, 4 runs (100 atoms): 123 to 185 s each on 16 vCPUs (AMD EPYC, Intel Xeon).", "r²SCAN optical spectrum in VASP, 4 runs (100 atoms): 303 to 829 s each on 16 vCPUs (AMD EPYC, Intel Xeon).", "r²SCAN response to a field in VASP, 2 runs (100 atoms): 1,050 to 1,298 s each on 16 vCPUs (Intel Xeon).", "r²SCAN+rVV10 force constants in VASP, 2 runs (100 atoms): 453 to 473 s each on 16 vCPUs (Intel Xeon)."]}